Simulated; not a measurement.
{"material": "amorphous SiO₂/largely crystalline HfO₂ with an oxide layer of 50% Ag and 50% Sn", "family": "dipole layers between amorphous silica and largely crystalline hafnia", "design": {"dopant": "Ag", "codopant": "Sn", "share": 50}, "added_cations_1e14_per_cm2": {"Ag": 3.63, "Sn": 3.63}, "method": "Learned potentials made this structure. NEP89 quenched the two films, and PET-MAD relaxed them, and then, with every mass set to 25 u, melted the middle of the stack at 5000 K, held it at 3200 K for 4.5 ps, cooled it to 1400 K in 9 ps and then to 100 K, and relaxed it. r²SCAN at 500 eV (PAW, Γ point, dipole correction) then relaxed it for up to 12 steps, towards 0.12 eV/Å. Atoms tagged 0 stayed where the potentials put them, and those tagged 2 moved as one body. The undoped stacks' and crystalline oxides' values were calculated beforehand in the DFT code, with the same PAW files. A threshold shift is the vacuum step of a blank, which is the same stack with a layer of HfO₂, less this stack's.", "check_against_measurements": "This method missed its check: for six elements, differences between mean shifts were 0.32 V off, where 0.25 was allowed and predicting no change gives 0.44. That supports a large change's direction, and not its size. The other quantities are unchecked. No measured shift was compared for Ag. No measured shift was compared for Sn.", "limits": "There is no silicon channel, gate metal or fixed charge, and the layer was put at the interface by hand. The potentials have no explicit long-range electrostatics. PET-MAD's energies favour large dipoles more than r²SCAN's do, so it probably exaggerates differences between layers. The slab's free faces can set its gap. The melt's height is fixed by an assumed volume for each oxide, which the added thickness mostly repeats.", "note": "This is one small glass. Its step scatters from glass to glass by 0.6 to 1.2 V, depending on the layer, so only the mean of many is a prediction. A state's shares are as the DFT code divides it among the atoms, and another division would give other shares.", "zero_of_the_shifts": "The blank only adds HfO₂ to HfO₂, which should shift nothing, yet its vacuum step lies 0.26 ± 0.05 V from that of the stack with no layer, for an unknown cause. So the zero of these shifts is unsure by about that much, and those from the blank were mostly more negative than the measured ones.", "threshold_shift_of_all_cells_V": {"mean": -0.548, "standard_error": 0.089, "cells": 108, "mean_from_the_stack_with_no_layer": -0.274}, "r2SCAN": {"vacuum_step_hafnia_less_silica_eV": -0.125, "slab_gap_eV": 2.321, "highest_filled_state_shares": {"O": 0.53, "Si": 0.01, "Hf": 0.02, "Sn": 0.0, "Ag": 0.44}, "lowest_empty_state_shares": {"O": 0.44, "Si": 0.03, "Hf": 0.02, "Sn": 0.06, "Ag": 0.44}, "threshold_shift_V": -1.519, "largest_force_left_eV_per_angstrom": 0.103, "dopants": {"Ag": {"effective_coordination_number": 2.63, "oxygen_bond_angstrom": 2.254, "share_of_its_oxygens_on_Si": 0.33, "share_of_its_oxygens_on_Hf": 0.56}, "Sn": {"effective_coordination_number": 5.56, "oxygen_bond_angstrom": 2.073, "share_of_its_oxygens_on_Si": 0.06, "share_of_its_oxygens_on_Hf": 0.88}}, "Si_O_Si_bridges": 47, "oxygens_on_one_Si": 2, "O_O_bonds": 0}, "structure_from_the_learned_potentials": {"cell_angstrom": [10.5, 10.5, 29.0], "elements": "O Si Si O O Si Si O O Si O O Si O O O O O Si O O O O O O O O O Si O O Si O O O Si Si O O O Si O O O Si O O Si O O Si Si Si O Si O O O O Si O O Si Si Si O Si Si O O O O O O Hf O Hf Hf O O O O Hf Hf O Hf O O O O O O Hf Hf O O Hf Hf O O Hf O O Hf Hf O O O O Hf Hf O O Hf O O Hf O O O O O Hf O O Hf O Hf O Hf O O O O Hf O O O Hf O O O O Hf Sn Ag O Ag O O Sn O O Ag O O O Ag O Sn Sn O", "tags": "011101000001011010001111010101010000000011110111101000111001010111011001112211222121221112221211221122122221111211211122121212111222221211221121111111111111111111", "positions_angstrom": [[0.079, 10.281, 7.713], [7.362, 3.119, 11.578], [6.89, 5.724, 10.648], [1.099, 3.422, 9.828], [1.404, 2.57, 7.509], [6.392, 3.3, 9.044], [5.028, 10.358, 7.077], [2.867, 2.865, 5.399], [10.083, 4.404, 7.733], [9.795, 4.608, 6.121], [2.537, 8.238, 8.482], [7.536, 2.712, 10.012], [1.362, 2.436, 5.888], [9.129, 8.558, 11.761], [4.691, 0.41, 11.114], [9.0, 10.304, 5.554], [7.797, 6.949, 10.192], [5.268, 10.115, 8.657], [1.043, 3.939, 8.309], [8.203, 4.44, 5.77], [8.73, 9.1, 9.136], [5.602, 6.329, 11.472], [0.67, 1.909, 11.969], [0.77, 8.685, 10.377], [4.459, 1.349, 6.774], [9.267, 0.258, 13.027], [0.972, 0.906, 5.497], [4.37, 8.33, 10.414], [0.024, 10.211, 6.076], [4.884, 2.029, 18.084], [4.045, 9.175, 6.544], [4.651, 2.054, 10.996], [6.815, 3.069, 7.553], [0.403, 8.743, 5.554], [2.076, 5.134, 7.914], [9.358, 0.05, 8.765], [3.682, 5.298, 8.136], [0.218, 3.483, 5.361], [10.279, 6.094, 5.672], [7.656, 1.917, 5.434], [4.176, 6.78, 10.827], [1.529, 4.454, 12.093], [7.555, 4.73, 11.723], [3.158, 2.521, 11.375], [0.621, 7.326, 6.294], [3.889, 5.641, 9.709], [5.81, 2.718, 11.937], [5.27, 9.665, 10.209], [6.744, 9.322, 10.806], [2.228, 7.192, 6.084], [0.263, 8.422, 11.95], [4.264, 2.882, 6.245], [7.805, 0.562, 6.299], [8.265, 0.832, 7.844], [9.664, 1.277, 11.836], [5.023, 2.529, 9.492], [6.375, 4.906, 9.352], [6.435, 10.212, 6.295], [4.238, 3.925, 7.503], [1.531, 5.986, 11.611], [4.31, 6.599, 7.383], [1.249, 6.252, 10.02], [3.308, 7.849, 7.093], [1.614, 3.036, 11.309], [1.157, 7.666, 9.172], [9.593, 0.763, 10.246], [7.058, 3.302, 5.982], [8.126, 8.507, 10.499], [3.011, 6.639, 11.93], [5.545, 3.432, 5.366], [0.199, 7.421, 7.879], [8.636, 2.478, 12.251], [9.812, 7.286, 20.023], [4.488, 3.705, 16.148], [4.258, 3.807, 22.113], [0.376, 3.81, 23.588], [5.978, 8.958, 19.559], [3.238, 7.384, 18.094], [5.673, 5.562, 21.63], [3.143, 5.557, 21.825], [2.817, 0.306, 23.636], [9.655, 8.975, 18.05], [6.921, 2.056, 23.214], [0.738, 5.569, 19.459], [8.395, 5.557, 21.826], [6.922, 9.056, 23.214], [6.631, 9.29, 14.392], [1.875, 0.325, 19.663], [3.841, 7.807, 16.075], [8.067, 7.306, 23.637], [5.626, 3.81, 23.586], [5.67, 2.06, 21.628], [3.354, 3.841, 18.211], [1.672, 9.055, 23.215], [7.573, 2.046, 18.24], [9.768, 3.828, 19.967], [1.672, 5.556, 23.216], [4.259, 7.307, 22.115], [9.966, 2.176, 17.918], [7.173, 3.567, 16.339], [1.672, 2.056, 23.214], [0.376, 0.31, 23.587], [6.919, 0.252, 16.577], [9.509, 3.807, 22.114], [9.508, 7.309, 22.114], [0.375, 7.312, 23.59], [0.421, 2.061, 21.63], [6.985, 8.37, 17.681], [9.845, 0.365, 19.858], [8.739, 0.43, 17.912], [5.93, 5.562, 19.59], [3.144, 9.056, 21.826], [6.43, 1.641, 14.298], [5.672, 8.822, 16.203], [8.067, 0.306, 23.636], [1.774, 7.363, 19.584], [8.559, 7.24, 18.434], [1.808, 3.821, 19.649], [2.817, 7.304, 23.638], [3.144, 2.059, 21.825], [9.814, 5.597, 18.007], [8.394, 9.058, 21.826], [6.145, 1.848, 19.63], [2.818, 3.806, 23.639], [4.74, 5.674, 17.896], [9.508, 0.308, 22.112], [7.19, 0.038, 19.499], [8.519, 3.816, 18.317], [4.47, 3.936, 19.922], [4.257, 0.308, 22.113], [5.625, 0.311, 23.586], [0.423, 5.562, 21.631], [8.394, 2.058, 21.824], [5.625, 7.31, 23.589], [0.682, 9.132, 19.447], [0.422, 9.06, 21.63], [4.304, 0.34, 16.111], [7.142, 7.251, 19.935], [6.922, 5.556, 23.215], [5.672, 9.06, 21.631], [2.077, 9.152, 17.823], [7.318, 5.582, 17.95], [8.068, 3.806, 23.638], [0.757, 2.055, 19.455], [7.907, 0.332, 14.596], [0.662, 10.211, 14.884], [1.203, 9.231, 12.961], [4.529, 0.076, 13.77], [9.384, 0.347, 15.917], [0.424, 6.838, 12.388], [5.724, 1.97, 16.185], [2.226, 5.558, 17.884], [4.499, 7.271, 19.904], [6.29, 7.409, 13.289], [6.306, 6.851, 15.47], [4.621, 0.302, 19.978], [2.316, 2.084, 17.883], [2.658, 8.38, 14.413], [7.04, 3.831, 19.777], [3.356, 0.32, 18.117], [5.953, 5.148, 16.316], [4.632, 9.121, 18.071]]}, "structure_after_r2SCAN": {"cell_angstrom": [10.5, 10.5, 29.0], "elements": "O Si Si O O Si Si O O Si O O Si O O O O O Si O O O O O O O O O Si O O Si O O O Si Si O O O Si O O O Si O O Si O O Si Si Si O Si O O O O Si O O Si Si Si O Si Si O O O O O O Hf O Hf Hf O O O O Hf Hf O Hf O O O O O O Hf Hf O O Hf Hf O O Hf O O Hf Hf O O O O Hf Hf O O Hf O O Hf O O O O O Hf O O Hf O Hf O Hf O O O O Hf O O O Hf O O O O Hf Sn Ag O Ag O O Sn O O Ag O O O Ag O Sn Sn O", "tags": "011101000001011010001111010101010000000011110111101000111001010111011001112211222121221112221211221122122221111211211122121212111222221211221121111111111111111111", "positions_angstrom": [[0.079, 10.281, 7.713], [7.419, 3.131, 11.587], [6.903, 5.726, 10.651], [1.125, 3.451, 9.825], [1.404, 2.57, 7.509], [6.425, 3.299, 9.052], [5.028, 10.358, 7.077], [2.867, 2.865, 5.399], [10.083, 4.404, 7.733], [9.795, 4.608, 6.121], [2.537, 8.238, 8.482], [7.572, 2.717, 10.012], [1.362, 2.436, 5.888], [9.134, 8.543, 11.751], [4.715, 0.436, 11.104], [9.0, 10.304, 5.554], [7.795, 6.954, 10.169], [5.268, 10.115, 8.657], [1.043, 3.939, 8.309], [8.203, 4.44, 5.77], [8.734, 9.107, 9.137], [5.612, 6.323, 11.463], [0.771, 1.913, 11.923], [0.76, 8.7, 10.364], [4.459, 1.349, 6.774], [9.383, 0.262, 12.892], [0.972, 0.906, 5.497], [4.381, 8.338, 10.415], [0.024, 10.211, 6.076], [5.209, 2.328, 17.851], [4.045, 9.175, 6.544], [4.688, 2.08, 10.965], [6.815, 3.069, 7.553], [0.403, 8.743, 5.554], [2.076, 5.134, 7.914], [9.358, 0.05, 8.765], [3.682, 5.298, 8.136], [0.218, 3.483, 5.361], [10.279, 6.094, 5.672], [7.656, 1.917, 5.434], [4.19, 6.784, 10.826], [1.541, 4.482, 12.094], [7.603, 4.745, 11.711], [3.218, 2.595, 11.342], [0.621, 7.326, 6.294], [3.896, 5.646, 9.704], [5.84, 2.763, 11.888], [5.276, 9.674, 10.208], [6.755, 9.337, 10.782], [2.228, 7.192, 6.084], [0.274, 8.45, 11.948], [4.264, 2.882, 6.245], [7.805, 0.562, 6.299], [8.265, 0.832, 7.844], [9.766, 1.318, 11.758], [5.058, 2.51, 9.453], [6.393, 4.902, 9.353], [6.435, 10.212, 6.295], [4.238, 3.925, 7.503], [1.539, 6.016, 11.621], [4.31, 6.599, 7.383], [1.258, 6.268, 10.024], [3.308, 7.849, 7.093], [1.671, 3.08, 11.297], [1.156, 7.675, 9.176], [9.66, 0.81, 10.183], [7.058, 3.302, 5.982], [8.133, 8.506, 10.498], [3.024, 6.656, 11.922], [5.545, 3.432, 5.366], [0.199, 7.421, 7.879], [8.752, 2.525, 12.186], [10.178, 7.551, 19.769], [4.801, 3.978, 15.904], [4.636, 4.075, 21.875], [0.754, 4.078, 23.349], [6.335, 9.22, 19.325], [3.575, 7.622, 17.9], [6.051, 5.83, 21.392], [3.522, 5.825, 21.587], [3.196, 0.574, 23.397], [9.977, 9.237, 17.814], [7.3, 2.324, 22.975], [1.085, 5.824, 19.224], [8.773, 5.825, 21.587], [7.3, 9.323, 22.975], [6.794, 9.528, 14.16], [2.214, 0.574, 19.44], [4.144, 8.034, 15.864], [8.445, 7.573, 23.399], [6.005, 4.078, 23.347], [6.049, 2.328, 21.39], [3.699, 4.096, 17.995], [2.051, 9.322, 22.976], [7.883, 2.318, 17.964], [10.143, 4.091, 19.718], [2.05, 5.824, 22.977], [4.637, 7.575, 21.876], [10.304, 2.435, 17.696], [7.488, 3.816, 16.069], [2.05, 2.324, 22.975], [0.755, 0.578, 23.348], [7.161, 0.468, 16.381], [9.888, 4.075, 21.875], [9.887, 7.576, 21.875], [0.754, 7.579, 23.351], [0.8, 2.328, 21.391], [7.303, 8.603, 17.454], [10.193, 0.63, 19.62], [9.06, 0.703, 17.734], [6.303, 5.822, 19.361], [3.523, 9.324, 21.587], [6.733, 1.89, 14.099], [5.973, 9.036, 16.005], [8.446, 0.573, 23.398], [2.135, 7.623, 19.37], [8.908, 7.495, 18.19], [2.177, 4.08, 19.421], [3.195, 7.572, 23.4], [3.522, 2.326, 21.586], [10.162, 5.855, 17.769], [8.772, 9.325, 21.587], [6.484, 2.14, 19.388], [3.196, 4.074, 23.4], [5.083, 5.917, 17.677], [9.886, 0.576, 21.874], [7.53, 0.315, 19.266], [8.88, 4.068, 18.076], [4.853, 4.188, 19.684], [4.636, 0.575, 21.874], [6.004, 0.579, 23.348], [0.802, 5.829, 21.392], [8.773, 2.326, 21.585], [6.004, 7.578, 23.35], [1.013, 9.376, 19.214], [0.801, 9.328, 21.391], [4.563, 0.633, 15.889], [7.513, 7.512, 19.699], [7.301, 5.824, 22.976], [6.051, 9.328, 21.392], [2.401, 9.398, 17.597], [7.66, 5.83, 17.696], [8.446, 4.074, 23.399], [1.109, 2.322, 19.23], [8.109, 0.51, 14.461], [0.91, 10.364, 14.843], [1.242, 9.26, 12.916], [4.663, 0.297, 13.66], [9.619, 0.633, 15.723], [0.434, 6.868, 12.391], [6.021, 2.244, 15.964], [2.56, 5.816, 17.66], [4.872, 7.54, 19.657], [6.387, 7.62, 13.118], [6.636, 7.098, 15.259], [4.971, 0.579, 19.726], [2.652, 2.337, 17.67], [2.843, 8.541, 14.293], [7.425, 4.101, 19.539], [3.68, 0.576, 17.904], [6.287, 5.394, 16.099], [4.957, 9.4, 17.845]]}, "run_times": ["melt and quench of 2 cells with the learned potential PET-MAD, 64 runs (162 atoms): 2,588 to 4,811 s each on 4 vCPUs (AMD EPYC, Intel Xeon).", "r²SCAN relaxation, 127 runs (162 atoms): 123 to 1,212 s each on 16 vCPUs (AMD EPYC, Intel Xeon).", "HSE06 single point, 3 runs (162 atoms): 427 to 565 s each on 16 vCPUs (AMD EPYC)."]}